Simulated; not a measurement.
{"material": "amorphous SiO₂/largely crystalline HfO₂ with an oxide layer of Sc, at 10.9×10¹⁴ cations/cm²", "family": "thinner and thicker dipole layers between amorphous silica and largely crystalline hafnia", "design": {"dopant": "Sc", "codopant": null, "share": 50, "cations": 12}, "added_cations_1e14_per_cm2": {"Sc": 10.88}, "method": "Learned potentials made this structure. NEP89 quenched the two films, and PET-MAD relaxed them, and then, with every mass set to 25 u, melted the middle of the stack at 5000 K, held it at 3200 K for 4.5 ps, cooled it to 1400 K in 9 ps and then to 100 K, and relaxed it. r²SCAN at 500 eV (PAW, Γ point, dipole correction) then relaxed it for up to 12 steps, towards 0.12 eV/Å. Atoms tagged 0 stayed where the potentials put them, and those tagged 2 moved as one body. The undoped stacks' and crystalline oxides' values were calculated beforehand in the DFT code, with the same PAW files. A threshold shift is the vacuum step of a blank, which is the same stack with a layer of HfO₂, less this stack's. The blank's layer has as many cations as this one. What HSE06 adds to the blank is taken from a blank with eight. No cell was tested for whether bonds still join the silica to the hafnia.", "check_against_measurements": "At this dose the method failed its check. With La, Al and Y, mean shifts from the blank were 0.37 V off, where predicting no shift gives 0.29, though the three came out in the measured order. From the stack with no layer, which wasn't the check's zero, they were 0.20 V off. The measured values were interpolated or scaled from other doses, and the other elements and quantities are unchecked at this one. Measured with Sc alone, in other stacks: −0.05 V for a whole film of its oxide, with fixed charge taken out (Adachi et al., ECS Transactions 11(4), 157, 2007).", "limits": "There is no silicon channel, gate metal or fixed charge, and the layer was put at the interface by hand. The potentials have no explicit long-range electrostatics. PET-MAD's energies favour large dipoles more than r²SCAN's do, so it probably exaggerates differences between layers. The slab's free faces can set its gap. The melt's height is fixed by an assumed volume for each oxide, which the added thickness mostly repeats.", "note": "This is one small glass. Its step scatters from glass to glass by 0.6 to 1.2 V, depending on the layer, so only the mean of many is a prediction. A state's shares are as the DFT code divides it among the atoms, and another division would give other shares.", "zero_of_the_shifts": "The blank only adds HfO₂ to HfO₂, which should shift nothing, yet its vacuum step lies 0.41 ± 0.05 V from that of the stack with no layer, for an unknown cause. So the zero of these shifts is unsure by about that much, and those from the blank were mostly more negative than the measured ones. This layer's mean shift is negative from the blank and positive from the stack with no layer, so the calculation doesn't show which way it moves a threshold.", "threshold_shift_of_all_cells_V": {"mean": -0.152, "standard_error": 0.078, "cells": 127, "mean_from_the_stack_with_no_layer": 0.263}, "r2SCAN": {"vacuum_step_hafnia_less_silica_eV": -0.806, "slab_gap_eV": 3.955, "highest_filled_state_shares": {"Si": 0.0, "O": 0.95, "Hf": 0.04, "Sc": 0.0}, "lowest_empty_state_shares": {"Si": 0.01, "O": 0.32, "Hf": 0.22, "Sc": 0.45}, "threshold_shift_V": -0.509, "largest_force_left_eV_per_angstrom": 0.645, "dopants": {"Sc": {"effective_coordination_number": 5.03, "oxygen_bond_angstrom": 2.083, "share_of_its_oxygens_on_Si": 0.3, "share_of_its_oxygens_on_Hf": 0.7}}, "Si_O_Si_bridges": 42, "oxygens_on_one_Si": 12, "O_O_bonds": 0}, "structure_from_the_learned_potentials": {"cell_angstrom": [10.5, 10.5, 30.0], "elements": "Si Si Si Si O Si O O O O O O O O Si O Si O O O O Si Si O Si O Si Si O Si O Si O O Si O O Si Si O Si O O O Si O Si O O O O O O O O Si O O O Si O O O O O O Si O O O Si O O O O Hf Hf Hf O O Hf O Hf O Hf O O Hf O O Hf Hf O O Hf Hf O O Hf Hf O O O O Hf O O Hf O Hf O O Hf O O O O O O O Hf O O O O Hf Hf O O O O O Hf Hf O O O O O O O O Hf Hf Sc O O O O O O O Sc O Sc O Sc O O O O Sc O O Sc O Sc Sc Sc Sc Sc O Sc O", "tags": "101101010100101010011001100100000010100100011100110111110010110101011110122222222111122111122121111111221112212121212212111211212211122212122222111111111111111111111111111111", "positions_angstrom": [[5.757, 5.374, 16.616], [0.029, 0.477, 6.476], [4.435, 1.198, 11.171], [1.544, 1.143, 10.191], [0.359, 4.674, 5.837], [8.624, 2.786, 11.684], [9.82, 3.483, 7.859], [5.782, 6.516, 17.799], [0.684, 6.24, 8.047], [10.335, 9.401, 12.199], [0.181, 1.954, 5.825], [3.672, 9.9, 8.129], [10.06, 7.42, 10.449], [10.15, 7.222, 5.848], [4.382, 3.951, 9.735], [7.643, 7.976, 5.926], [10.299, 6.139, 9.437], [6.54, 6.491, 7.724], [8.519, 3.264, 5.556], [5.119, 0.15, 10.137], [2.789, 9.171, 13.549], [5.299, 6.483, 8.736], [2.772, 0.63, 7.527], [6.838, 1.628, 14.61], [8.897, 10.18, 11.762], [7.267, 3.893, 7.779], [9.726, 9.904, 8.997], [5.993, 2.285, 13.334], [4.418, 3.445, 8.228], [9.18, 8.419, 6.353], [9.658, 9.838, 5.677], [4.358, 3.107, 6.657], [4.987, 6.878, 5.645], [2.139, 1.494, 8.755], [1.557, 4.056, 11.022], [1.559, 10.446, 6.685], [9.229, 1.263, 11.882], [0.732, 6.16, 6.417], [6.57, 6.749, 6.136], [5.287, 8.034, 9.242], [3.713, 6.039, 6.308], [9.44, 8.628, 7.972], [3.912, 6.239, 7.912], [4.784, 2.707, 10.688], [4.37, 9.319, 9.559], [1.689, 7.44, 11.796], [8.556, 4.02, 8.734], [9.779, 0.637, 7.921], [5.065, 1.1, 12.664], [10.173, 7.084, 13.349], [2.232, 6.563, 5.915], [0.962, 2.531, 10.791], [5.329, 5.296, 9.86], [7.753, 9.733, 12.787], [8.449, 3.167, 10.103], [0.12, 7.756, 11.962], [7.074, 5.351, 5.486], [8.817, 5.601, 9.057], [9.565, 3.758, 12.532], [9.993, 3.36, 6.248], [0.476, 5.054, 10.407], [2.808, 0.864, 11.231], [3.708, 4.437, 5.96], [0.612, 10.323, 9.888], [3.584, 1.677, 6.568], [1.943, 4.369, 12.575], [7.146, 3.866, 6.154], [2.891, 4.337, 10.158], [3.599, 8.774, 10.911], [8.612, 9.87, 10.174], [3.046, 8.119, 12.296], [5.812, 2.971, 5.924], [8.138, 2.403, 19.983], [0.579, 6.59, 24.462], [7.582, 6.59, 24.454], [4.082, 10.471, 22.984], [5.831, 2.636, 24.084], [7.581, 10.473, 22.986], [5.831, 4.106, 22.692], [9.334, 6.635, 22.499], [9.33, 2.636, 24.091], [1.777, 0.266, 15.821], [2.304, 9.522, 17.478], [10.498, 7.789, 20.291], [9.946, 0.312, 16.766], [5.832, 6.634, 22.499], [9.332, 4.107, 22.7], [4.415, 2.612, 18.169], [6.05, 8.692, 15.439], [9.619, 4.682, 18.64], [7.183, 8.08, 17.257], [7.582, 5.221, 22.981], [7.577, 3.784, 24.512], [8.591, 7.008, 18.31], [0.582, 5.223, 22.987], [6.396, 2.952, 20.655], [2.868, 0.881, 18.291], [5.533, 4.139, 19.398], [2.254, 4.242, 19.935], [2.436, 0.85, 20.289], [2.236, 4.343, 15.244], [9.85, 10.12, 14.794], [2.328, 1.387, 22.502], [2.33, 9.359, 22.7], [9.794, 2.693, 18.892], [0.665, 0.037, 20.954], [2.683, 3.851, 17.861], [0.579, 10.474, 22.987], [5.833, 1.384, 22.501], [5.808, 9.106, 20.418], [2.328, 6.638, 22.503], [0.969, 2.596, 19.961], [4.081, 5.222, 22.983], [2.224, 6.167, 18.83], [4.083, 6.588, 24.457], [4.156, 10.43, 20.919], [9.33, 9.358, 22.695], [4.082, 3.781, 24.51], [3.531, 2.636, 20.16], [5.832, 9.356, 22.695], [2.119, 2.391, 16.133], [7.566, 10.253, 20.777], [7.521, 5.002, 20.867], [0.581, 1.341, 24.462], [4.338, 7.721, 20.303], [9.195, 6.204, 20.119], [2.331, 2.635, 24.087], [7.118, 7.56, 20.343], [7.58, 9.032, 24.512], [0.578, 9.033, 24.512], [4.51, 5.868, 15.6], [0.673, 5.338, 20.838], [2.253, 7.348, 20.408], [2.33, 7.886, 24.088], [4.082, 9.03, 24.511], [0.581, 3.784, 24.514], [5.8, 1.576, 19.219], [7.581, 1.341, 24.461], [2.251, 9.12, 19.417], [4.08, 1.339, 24.456], [2.331, 4.108, 22.698], [9.331, 1.387, 22.505], [5.832, 7.884, 24.084], [9.33, 7.885, 24.085], [10.319, 7.964, 15.186], [0.393, 9.092, 17.162], [5.062, 3.545, 13.732], [0.58, 6.344, 16.182], [8.01, 10.032, 16.759], [6.23, 9.429, 18.483], [9.526, 0.354, 18.822], [3.745, 5.322, 20.89], [9.577, 9.563, 20.418], [1.13, 2.141, 14.258], [0.295, 4.016, 14.004], [8.596, 7.579, 15.818], [7.468, 10.039, 14.7], [9.416, 4.008, 15.512], [0.408, 2.067, 17.235], [7.12, 2.789, 12.292], [7.266, 5.33, 16.013], [7.571, 3.215, 15.871], [8.302, 2.078, 17.294], [3.92, 6.949, 13.105], [5.66, 6.085, 20.139], [5.649, 3.782, 16.902], [7.469, 0.649, 18.647], [9.248, 5.684, 16.771], [1.169, 0.201, 13.905], [2.396, 5.825, 16.83], [4.299, 7.95, 14.92], [3.984, 1.97, 16.301], [3.612, 4.835, 13.799], [3.07, 7.965, 16.482]]}, "structure_after_r2SCAN": {"cell_angstrom": [10.5, 10.5, 30.0], "elements": "Si Si Si Si O Si O O O O O O O O Si O Si O O O O Si Si O Si O Si Si O Si O Si O O Si O O Si Si O Si O O O Si O Si O O O O O O O O Si O O O Si O O O O O O Si O O O Si O O O O Hf Hf Hf O O Hf O Hf O Hf O O Hf O O Hf Hf O O Hf Hf O O Hf Hf O O O O Hf O O Hf O Hf O O Hf O O O O O O O Hf O O O O Hf Hf O O O O O Hf Hf O O O O O O O O Hf Hf Sc O O O O O O O Sc O Sc O Sc O O O O Sc O O Sc O Sc Sc Sc Sc Sc O Sc O", "tags": "101101010100101010011001100100000010100100011100110111110010110101011110122222222111122111122121111111221112212121212212111211212211122212122222111111111111111111111111111111", "positions_angstrom": [[5.161, 5.939, 16.46], [0.029, 0.477, 6.476], [4.215, 1.192, 11.244], [1.457, 1.167, 10.158], [0.359, 4.674, 5.837], [8.397, 2.853, 11.584], [9.82, 3.483, 7.859], [5.082, 7.11, 17.597], [0.684, 6.24, 8.047], [9.871, 9.384, 12.296], [0.181, 1.954, 5.825], [3.672, 9.9, 8.129], [9.987, 7.538, 10.316], [10.15, 7.222, 5.848], [4.279, 3.968, 9.715], [7.643, 7.976, 5.926], [10.28, 6.18, 9.416], [6.54, 6.491, 7.724], [8.519, 3.264, 5.556], [4.915, 0.028, 10.35], [3.088, 9.252, 13.185], [5.299, 6.483, 8.736], [2.772, 0.63, 7.527], [6.607, 1.936, 14.498], [8.572, 10.28, 11.68], [7.267, 3.893, 7.779], [9.726, 9.904, 8.997], [5.783, 2.499, 13.208], [4.418, 3.445, 8.228], [9.18, 8.419, 6.353], [9.658, 9.838, 5.677], [4.358, 3.107, 6.657], [4.987, 6.878, 5.645], [2.139, 1.494, 8.755], [1.512, 4.083, 10.957], [1.559, 10.446, 6.685], [9.14, 1.341, 11.894], [0.732, 6.16, 6.417], [6.57, 6.749, 6.136], [5.319, 8.042, 9.244], [3.713, 6.039, 6.308], [9.44, 8.628, 7.972], [3.912, 6.239, 7.912], [4.536, 2.679, 10.66], [4.278, 9.248, 9.544], [1.38, 7.569, 12.018], [8.556, 4.02, 8.734], [9.779, 0.637, 7.921], [4.727, 1.315, 12.778], [9.658, 7.002, 13.132], [2.232, 6.563, 5.915], [0.842, 2.567, 10.723], [5.274, 5.282, 9.858], [7.277, 9.981, 12.524], [8.379, 3.047, 9.982], [-0.187, 7.804, 11.899], [7.074, 5.351, 5.486], [8.817, 5.601, 9.057], [9.117, 4.024, 12.33], [9.993, 3.36, 6.248], [0.424, 5.17, 10.486], [2.608, 0.849, 11.266], [3.708, 4.437, 5.96], [0.546, 10.318, 9.937], [3.584, 1.677, 6.568], [1.943, 4.298, 12.479], [7.146, 3.866, 6.154], [2.752, 4.376, 9.964], [3.251, 8.509, 10.567], [8.511, 9.986, 10.078], [2.927, 8.051, 12.106], [5.812, 2.971, 5.924], [7.282, 3.109, 19.599], [-0.241, 7.297, 23.99], [6.763, 7.296, 23.983], [3.262, 11.178, 22.512], [5.012, 3.342, 23.613], [6.762, 11.179, 22.514], [5.012, 4.813, 22.22], [8.514, 7.341, 22.027], [8.511, 3.342, 23.62], [1.301, 0.97, 15.213], [1.687, 10.253, 16.88], [9.779, 8.482, 19.892], [9.099, 1.004, 16.478], [5.013, 7.34, 22.027], [8.513, 4.813, 22.229], [3.659, 3.356, 17.74], [5.445, 9.105, 15.307], [8.838, 5.321, 18.227], [6.423, 8.731, 17.116], [6.762, 5.927, 22.51], [6.758, 4.49, 24.04], [8.005, 7.721, 17.913], [-0.238, 5.929, 22.516], [5.513, 3.603, 20.241], [2.2, 1.688, 17.705], [4.682, 4.841, 19.024], [1.488, 4.946, 19.584], [1.619, 1.56, 19.766], [1.421, 5.06, 14.973], [9.109, 10.835, 14.512], [1.509, 2.093, 22.03], [1.511, 10.066, 22.229], [8.989, 3.346, 18.57], [-0.112, 0.683, 20.492], [1.913, 4.569, 17.546], [-0.24, 11.18, 22.516], [5.014, 2.09, 22.03], [4.933, 9.865, 19.951], [1.508, 7.344, 22.032], [0.212, 3.267, 19.573], [3.262, 5.928, 22.511], [1.42, 6.888, 18.485], [3.264, 7.294, 23.986], [3.32, 11.157, 20.459], [8.511, 10.064, 22.224], [3.263, 4.487, 24.038], [2.764, 3.317, 19.757], [5.013, 10.062, 22.223], [1.307, 3.099, 15.836], [6.735, 10.955, 20.322], [6.743, 5.784, 20.406], [-0.239, 2.047, 23.991], [3.52, 8.444, 19.898], [8.49, 6.835, 19.708], [1.512, 3.341, 23.616], [6.283, 8.346, 19.705], [6.76, 9.738, 24.04], [-0.241, 9.739, 24.041], [3.803, 6.217, 15.546], [-0.2, 5.953, 20.399], [1.453, 8.187, 19.941], [1.511, 8.592, 23.617], [3.262, 9.736, 24.04], [-0.238, 4.49, 24.043], [4.969, 2.26, 18.802], [6.762, 2.047, 23.99], [1.525, 9.927, 18.856], [3.261, 2.045, 23.985], [1.512, 4.814, 22.227], [8.511, 2.093, 22.033], [5.012, 8.59, 23.613], [8.511, 8.591, 23.613], [9.698, 8.668, 14.824], [-0.228, 9.851, 16.654], [5.173, 3.94, 13.654], [-0.156, 7.089, 15.866], [7.276, 10.615, 16.59], [5.27, 10.184, 18.016], [8.732, 1.043, 18.513], [2.981, 6.015, 20.47], [8.767, 10.214, 20.018], [0.14, 2.96, 14.148], [-0.42, 4.971, 13.774], [7.926, 8.461, 15.364], [6.942, 10.257, 14.481], [8.699, 4.745, 15.182], [-0.336, 2.655, 16.969], [6.857, 2.633, 11.992], [6.579, 6.128, 15.723], [6.9, 3.85, 15.476], [7.621, 2.718, 16.941], [3.66, 6.8, 12.918], [4.878, 6.799, 19.748], [5.248, 4.336, 16.707], [6.652, 1.347, 18.268], [8.542, 6.383, 16.418], [0.166, 1.217, 13.54], [1.667, 6.512, 16.493], [3.827, 8.216, 14.662], [3.257, 3.1, 15.703], [3.313, 4.922, 13.844], [2.374, 8.547, 16.069]]}, "run_times": ["melt and quench of 2 cells with the learned potential PET-MAD, 64 runs (174 atoms): 2,165 to 7,647 s each on 4 vCPUs (AMD EPYC, Intel Xeon).", "r²SCAN relaxation, 128 runs (174 atoms): 92 to 1,336 s each on 16 vCPUs (AMD EPYC, Intel Xeon).", "HSE06 single point, 4 runs (174 atoms): 486 to 856 s each on 16 vCPUs (AMD EPYC, Intel Xeon)."]}